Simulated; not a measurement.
{"formula": "Ba8Y4CuW3O24", "space_group": "I4/mmm", "property": "refractive index and optical absorption", "method": {"name": "r²SCAN by independent particles, moved to HSE06's gap, without excitons, local fields, phonons or spin–orbit coupling", "program": "dft", "known_error": "We have no test on magnets, and in our tests on 54 other crystals with direct gaps over 1.2 eV, it missed the refractive index measured below the gap by 3% on average."}, "notes": ["The onsets share the error of HSE06's gap. In our tests on nine magnetic oxides of copper, HSE06's gap was always wider than the measured one, by 1.4 eV on average.", "The remaining notes are on the crystal's structure and ground state.", "r²SCAN binds monovalent Cu in oxides too weakly against divalent Cu and the metal, by about 0.1 eV for each Cu atom in our test against measurement. So it makes Cu₂O unstable against CuO and Cu, though the real one is stable.", "r²SCAN can choose the wrong magnetic order, or give one to a crystal that really has none."], "caution": "Some of these results are doubtful; see the notes after them.", "values": {"refractive_index_at_long_wavelengths": 2.03, "electronic_permittivity": 4.14, "refractive_index_at_589_nm": 2.08, "refractive_index_at_589_nm_by_polarisation": {"across c": 2.1, "along c": 2.06}, "birefringence_at_long_wavelengths": 0.032, "birefringence_at_589_nm": 0.043, "abbe_number": null, "onset_of_direct_absorption_at_1_per_μm_eV": 3.46, "onset_above_band_gap_eV": 1.11, "onset_of_direct_absorption_at_10_per_μm_eV": 3.67, "direct_absorption_at_589_nm_per_μm": 0, "efficiency_of_an_ideal_solar_cell_0.5_μm_thick_by_direct_absorption_percent": 1.6}, "structure": {"cell": {"a": 8.372, "c": 17.082}, "sites": [["Ba", "16m", 0.2319, 0.2319, 0.1183], ["Y", "4c", 0, 0.5, 0], ["Y", "4e", 0, 0, 0.2579], ["Cu", "2a", 0, 0, 0], ["W", "2b", 0, 0, 0.5], ["W", "4d", 0, 0.5, 0.25], ["O", "4e", 0, 0, 0.1352], ["O", "4e", 0, 0, 0.3888], ["O", "8g", 0, 0.5, 0.1355], ["O", "8i", 0.2424, 0, 0], ["O", "8j", 0.2692, 0.5, 0], ["O", "16n", 0, 0.2712, 0.2537]], "relaxed_in": "r²SCAN", "starting_structure": "a calculated one from the Materials Project"}, "ground_state": {"method": "r²SCAN", "program": "dft", "energy_above_hull_meV_per_atom": 23, "magnetic_order": "antiferromagnetic"}, "notes_on_the_results": {"notes": ["Every transition is moved up by 1.74 eV, which makes the least direct gap 2.43 eV, as in HSE06. The band gap in HSE06 is 2.35 eV, and without phonons nothing is absorbed between the two. The calculated cell, of 80 atoms, is nearly 8 copies of a smaller one, whose bands it folds together, so the least direct gap here may be an indirect gap of that smaller cell.", "The transition across r²SCAN's least direct gap is forbidden or nearly so: its Kane energy 2|p|²/m is under 0.01 eV. No transition at that point up to 3.0 eV higher has a mean Kane energy of 1 eV.", "Direct absorption that is under 1 per μm, but can still matter in a thick piece, begins at the least direct gap of 2.43 eV.", "Some polarisation reaches 1 per μm at 3.45 eV, and each has done so by 3.97 eV. But they don't all reach it at once until 4.20 eV. By axis, it is first reached at 3.45 eV across c and 3.96 eV along c.", "Up to 9 eV, the mean ε₂, smoothed by 0.1 eV, has peaks of 0.90 at 3.7 eV, 1.3 at 5.1 eV and 5.6 at 6.7 eV.", "The mean index rises by 0.0413 from 656 to 486 nm, for an Abbe number of 26.3, which doesn't count, since the crystal absorbs at or near those wavelengths.", "Sunlight (AM1.5G) offers 8.3 mA/cm² above the band gap of 2.35 eV, of which a film 500 nm thick on a mirror, with no reflection at its front, absorbs 0.9 by direct transitions. With only the radiative loss of a perfect absorber with that gap, a film's efficiency would be 1.6%. That is as uncertain as the absorption near the edge.", "The shift exceeds the gap that it corrects, so the strength of the absorption near the edge is uncertain. Where that absorption is strong, the index is uncertain too, even at long wavelengths. In a magnet one shift for all transitions is crude, and those within an ion's own shell, which colour many such crystals, are missing. If p, d or f levels of W form a band edge, spin–orbit coupling mixes them, which can brighten a weak or forbidden transition, though not one that parity forbids, and can shrink the spread between polarisations.", "The remaining notes are on the crystal's structure and ground state.", "Without a U, the gap in r²SCAN of a compound with moments on an open d shell can be several times too narrow."]}, "run_times": {"this_property": ["HSE06 single point with band energies (80 atoms, 4 k-points, bands at 3 k-points, spin-polarised): 2.3 min on 32 vCPUs (AMD EPYC).", "r²SCAN single point with independent-particle optics (80 atoms, 64 k-points, 728 bands, k·p interpolation between the k-points, spin-polarised): 8.0 min on 16 vCPUs (AMD EPYC).", "r²SCAN single point with independent-particle optics (80 atoms, 64 k-points, 1 k-point for the optics, 253 empty bands, spin-polarised): 13 min on 16 vCPUs (AMD EPYC).", "Together these used 6.9 vCPU-hours."]}}